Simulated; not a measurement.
{"formula": "Ag3Ga8Al2", "space_group": "C2/m", "property": "electric field gradients and quadrupole couplings", "method": {"name": "r²SCAN", "program": "dft", "known_error": "In our tests on 74 crystals, 83 quadrupole couplings of various elements lay typically 10% from the measured ones, and within 25% four times in five, though small ones can be far off."}, "notes": ["The gradients are for atoms at rest. Vzz is the tensor's principal value of largest size. A coupling is the size of eQVzz/h, for the isotope's tabulated quadrupole moment Q (Stone, IAEA, INDC(NDS)-0833, 2021). A site's number counts its element's sites in the structure's order."], "caution": "Some of these results are doubtful; see the notes after them.", "structure": {"cell": {"a": 12.413, "b": 8.525, "c": 4.48, "beta": 91.25}, "sites": [["Ag", "2a", 0, 0, 0], ["Ag", "4h", 0, 0.2185, 0.5], ["Ga", "4i", 0.1643, 0, 0.5825], ["Ga", "4i", 0.4379, 0, 0.7426], ["Ga", "8j", 0.1524, 0.2218, 0.0652], ["Al", "4i", 0.3251, 0, 0.2319]], "relaxed_in": "r²SCAN", "starting_structure": "a calculated one from the Alexandria database"}, "values": {"sites": {"Ag1": {"Vzz_1e21_V_per_m2": -2.26, "asymmetry": 0.72}, "Ag2": {"Vzz_1e21_V_per_m2": 2.32, "asymmetry": 0.97}, "Ga1": {"Vzz_1e21_V_per_m2": -6.51, "asymmetry": 0.79, "isotope": "69Ga", "quadrupole_coupling_size_MHz": 26.9, "highest_NQR_line_MHz": 14.8}, "Ga2": {"Vzz_1e21_V_per_m2": 3.91, "asymmetry": 0.82, "isotope": "69Ga", "quadrupole_coupling_size_MHz": 16.2, "highest_NQR_line_MHz": 8.95}, "Ga3": {"Vzz_1e21_V_per_m2": -5.74, "asymmetry": 0.74, "isotope": "69Ga", "quadrupole_coupling_size_MHz": 23.7, "highest_NQR_line_MHz": 12.9}, "Al": {"Vzz_1e21_V_per_m2": -1.81, "asymmetry": 0.01, "Vzz_axis": "towards a neighbouring Ga", "isotope": "27Al", "quadrupole_coupling_size_MHz": 6.42, "highest_NQR_line_MHz": 1.93}}}, "ground_state": {"method": "r²SCAN", "program": "dft", "energy_above_hull_meV_per_atom": 123, "magnetic_order": "none"}, "notes_on_the_results": {"notes": ["By Löwdin's projections, Al's p orbital along the axis of Vzz holds 0.69 electrons, and the two across it 0.60 each on average. These counts move charge from anions to cations, so they compare only between sites with like neighbours, and to about 0.03 electron. In our tests an imbalance of under 0.2 electron followed the gradient poorly.", "At Ag1, Ag2, Ga1, Ga2 and Ga3, a coarser mesh of k-points may change the gradient by up to a quarter, or by 0.04 × 10²¹ V/m² where it is small.", "Where the asymmetry is near 1, Vzz's sign and axis say little."]}, "run_times": {"this_property": ["r²SCAN single point with electric field gradients, 2 runs (13 atoms): 15 s (384 k-points) and 23 s (864 k-points) on 16 vCPUs (AMD EPYC).", "r²SCAN single point (13 atoms, 384 k-points): 20 s on 16 vCPUs (AMD EPYC).", "Together these used 15 vCPU-minutes."]}}